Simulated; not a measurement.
{"series": "Ions by the loss of NEt2 from SiClₙ(NEt2), in the gas", "what_changes": "the number of Cl ligands, n", "about": "These values are gathered from the members' own records, and the series may have further members that aren't given here. A pair of members is compared in the methods that have both. The methods disagree on it if two put it in opposite orders, each by more than any stated margin, and it's otherwise too close to tell if one is within that margin. Signs are counted likewise. A percentage is null where the mean size is within the margin. Agreement between methods doesn't show that they're right.", "quantities": [{"quantity": "the threshold at 0 K of dissociative attachment, with the electron on what is lost, in eV", "methods_and_checks": ["A threshold is the least energy that an electron has to bring for the parts at rest, with no barrier or resonance calculated, and a negative one means that the step gives out energy. Single points in PySCF, in a triple-zeta basis with diffuse functions (quadruple zeta for CCSD(T)), on ωB97X-D3(BJ) structures, with a shared spin–orbit shift and, unless the value is vertical, zero-point energy. A member may never have been made. Each ion has the lowest form that any start reached. Other isomers weren't searched for, and may lie lower. Thresholds of attachment aren't checked against measurements."], "members": [{"member": "e⁻ + Si(NEt2) → Si + NEt2⁻", "ωB97M-V": 3.22, "PBE0-D3(BJ)": 3.23, "r²SCAN-D4": 3.14, "B2GP-PLYP-D3(BJ)": 3.22, "CCSD(T)": 3.17}, {"member": "e⁻ + SiCl2(NEt2) → SiCl2 + NEt2⁻", "ωB97M-V": 1.43, "PBE0-D3(BJ)": 1.72, "r²SCAN-D4": 1.7, "B2GP-PLYP-D3(BJ)": 1.66, "CCSD(T)": 1.55}, {"member": "e⁻ + SiCl3(NEt2) → SiCl3 + NEt2⁻", "ωB97M-V": 3.56, "PBE0-D3(BJ)": 3.36, "r²SCAN-D4": 3.16, "B2GP-PLYP-D3(BJ)": 3.51, "CCSD(T)": 3.53}], "agreement": {"margin": 0.05, "all methods": {"on_each_member's_sign": {"agree": 3, "disagree": 0}, "on_each_pair's_order": {"agree": 2, "disagree": 0, "too_close_to_tell": 1}}, "PBE0-D3(BJ) against ωB97M-V": {"on_each_member's_sign": {"agree": 3, "disagree": 0}, "on_each_pair's_order": {"agree": 3, "disagree": 0}, "mean_difference": 0.0333, "mean_absolute_difference_as_percent_of_the_mean_size": 6.1, "mean_absolute_difference_in_changes_between_members_as_percent_of_their_mean_size": 23.0}, "r²SCAN-D4 against ωB97M-V": {"on_each_member's_sign": {"agree": 3, "disagree": 0}, "on_each_pair's_order": {"agree": 2, "disagree": 0, "too_close_to_tell": 1}, "mean_difference": -0.07, "mean_absolute_difference_as_percent_of_the_mean_size": 9.1, "mean_absolute_difference_in_changes_between_members_as_percent_of_their_mean_size": 31.5}, "B2GP-PLYP-D3(BJ) against ωB97M-V": {"on_each_member's_sign": {"agree": 3, "disagree": 0}, "on_each_pair's_order": {"agree": 3, "disagree": 0}, "mean_difference": 0.06, "mean_absolute_difference_as_percent_of_the_mean_size": 3.4, "mean_absolute_difference_in_changes_between_members_as_percent_of_their_mean_size": 13.1}, "CCSD(T) against ωB97M-V": {"on_each_member's_sign": {"agree": 3, "disagree": 0}, "on_each_pair's_order": {"agree": 3, "disagree": 0}, "mean_difference": 0.0133, "mean_absolute_difference_as_percent_of_the_mean_size": 2.4, "mean_absolute_difference_in_changes_between_members_as_percent_of_their_mean_size": 8.0}}}, {"quantity": "the threshold at 0 K of dissociative ionisation, in eV", "methods_and_checks": ["A threshold is the least energy that an electron has to bring for the parts at rest, with no barrier or resonance calculated, and a negative one means that the step gives out energy. Single points in PySCF, in a triple-zeta basis with diffuse functions (quadruple zeta for CCSD(T)), on ωB97X-D3(BJ) structures, with a shared spin–orbit shift and, unless the value is vertical, zero-point energy. A member may never have been made. Each ion has the lowest form that any start reached. Other isomers weren't searched for, and may lie lower. The check that follows covers only the members that are marked as within it. On 16 measured thresholds of dissociative ionisation (of halomethanes, three hydrides and three carbonyls), ωB97M-V is off by a mean of 0.25 eV (2.1%), which passes the limit of 3% that was set beforehand, as do its trends."], "members": [{"member": "e⁻ + Si(NEt2) → Si⁺ + NEt2 + 2 e⁻", "ωB97M-V": 11.77, "PBE0-D3(BJ)": 12.0, "r²SCAN-D4": 12.03, "B2GP-PLYP-D3(BJ)": 11.89, "CCSD(T)": 12.02}, {"member": "e⁻ + SiCl2(NEt2) → SiCl2⁺ + NEt2 + 2 e⁻", "ωB97M-V": 11.72, "PBE0-D3(BJ)": 11.76, "r²SCAN-D4": 11.63, "B2GP-PLYP-D3(BJ)": 11.83, "CCSD(T)": 11.91}, {"member": "e⁻ + SiCl3(NEt2) → SiCl3⁺ + NEt2 + 2 e⁻", "ωB97M-V": 11.97, "PBE0-D3(BJ)": 11.89, "r²SCAN-D4": 11.74, "B2GP-PLYP-D3(BJ)": 12.01, "CCSD(T)": 12.09}], "agreement": {"margin": 0.05, "all methods": {"on_each_member's_sign": {"agree": 3, "disagree": 0}, "on_each_pair's_order": {"agree": 1, "disagree": 1, "too_close_to_tell": 1}}, "PBE0-D3(BJ) against ωB97M-V": {"on_each_member's_sign": {"agree": 3, "disagree": 0}, "on_each_pair's_order": {"agree": 1, "disagree": 1, "too_close_to_tell": 1}, "mean_difference": 0.0633, "mean_absolute_difference_as_percent_of_the_mean_size": 1.0, "mean_absolute_difference_in_changes_between_members_as_percent_of_their_mean_size": 124.0}, "r²SCAN-D4 against ωB97M-V": {"on_each_member's_sign": {"agree": 3, "disagree": 0}, "on_each_pair's_order": {"agree": 1, "disagree": 1, "too_close_to_tell": 1}, "mean_difference": -0.02, "mean_absolute_difference_as_percent_of_the_mean_size": 1.6, "mean_absolute_difference_in_changes_between_members_as_percent_of_their_mean_size": 196.0}, "B2GP-PLYP-D3(BJ) against ωB97M-V": {"on_each_member's_sign": {"agree": 3, "disagree": 0}, "on_each_pair's_order": {"agree": 2, "disagree": 0, "too_close_to_tell": 1}, "mean_difference": 0.09, "mean_absolute_difference_as_percent_of_the_mean_size": 0.8, "mean_absolute_difference_in_changes_between_members_as_percent_of_their_mean_size": 32.0}, "CCSD(T) against ωB97M-V": {"on_each_member's_sign": {"agree": 3, "disagree": 0}, "on_each_pair's_order": {"agree": 2, "disagree": 0, "too_close_to_tell": 1}, "mean_difference": 0.187, "mean_absolute_difference_as_percent_of_the_mean_size": 1.6, "mean_absolute_difference_in_changes_between_members_as_percent_of_their_mean_size": 52.0}}}, {"quantity": "the threshold at 0 K of dissociative attachment, with the electron on what remains, in eV", "methods_and_checks": ["A threshold is the least energy that an electron has to bring for the parts at rest, with no barrier or resonance calculated, and a negative one means that the step gives out energy. Single points in PySCF, in a triple-zeta basis with diffuse functions (quadruple zeta for CCSD(T)), on ωB97X-D3(BJ) structures, with a shared spin–orbit shift and, unless the value is vertical, zero-point energy. A member may never have been made. Each ion has the lowest form that any start reached. Other isomers weren't searched for, and may lie lower. Thresholds of attachment aren't checked against measurements."], "members": [{"member": "e⁻ + Si(NEt2) → Si⁻ + NEt2", "ωB97M-V": 2.6, "PBE0-D3(BJ)": 2.37, "r²SCAN-D4": 2.21, "B2GP-PLYP-D3(BJ)": 2.64, "CCSD(T)": 2.5}, {"member": "e⁻ + SiCl2(NEt2) → SiCl2⁻ + NEt2", "ωB97M-V": 1.02, "PBE0-D3(BJ)": 1.0, "r²SCAN-D4": 0.96, "B2GP-PLYP-D3(BJ)": 1.17, "CCSD(T)": 1.12}, {"member": "e⁻ + SiCl3(NEt2) → SiCl3⁻ + NEt2", "ωB97M-V": 1.19, "PBE0-D3(BJ)": 1.14, "r²SCAN-D4": 1.07, "B2GP-PLYP-D3(BJ)": 1.33, "CCSD(T)": 1.35}], "agreement": {"margin": 0.05, "all methods": {"on_each_member's_sign": {"agree": 3, "disagree": 0}, "on_each_pair's_order": {"agree": 3, "disagree": 0}}, "PBE0-D3(BJ) against ωB97M-V": {"on_each_member's_sign": {"agree": 3, "disagree": 0}, "on_each_pair's_order": {"agree": 3, "disagree": 0}, "mean_difference": -0.1, "mean_absolute_difference_as_percent_of_the_mean_size": 6.2, "mean_absolute_difference_in_changes_between_members_as_percent_of_their_mean_size": 13.3}, "r²SCAN-D4 against ωB97M-V": {"on_each_member's_sign": {"agree": 3, "disagree": 0}, "on_each_pair's_order": {"agree": 3, "disagree": 0}, "mean_difference": -0.19, "mean_absolute_difference_as_percent_of_the_mean_size": 11.9, "mean_absolute_difference_in_changes_between_members_as_percent_of_their_mean_size": 20.9}, "B2GP-PLYP-D3(BJ) against ωB97M-V": {"on_each_member's_sign": {"agree": 3, "disagree": 0}, "on_each_pair's_order": {"agree": 3, "disagree": 0}, "mean_difference": 0.11, "mean_absolute_difference_as_percent_of_the_mean_size": 6.9, "mean_absolute_difference_in_changes_between_members_as_percent_of_their_mean_size": 7.0}, "CCSD(T) against ωB97M-V": {"on_each_member's_sign": {"agree": 3, "disagree": 0}, "on_each_pair's_order": {"agree": 3, "disagree": 0}, "mean_difference": 0.0533, "mean_absolute_difference_as_percent_of_the_mean_size": 7.5, "mean_absolute_difference_in_changes_between_members_as_percent_of_their_mean_size": 16.5}}}]}